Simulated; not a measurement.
{"formula": "Cs2NaNpBr6", "space_group": "Fm-3m", "property": "relaxed structure and formation energy", "method": {"name": "r²SCAN+rVV10", "program": "dft", "known_error": "On compounds of Pa to Cm in our tests, with or without rVV10, it missed over 50 measured formation enthalpies by 0.07 to 0.08 eV per atom and 147 volumes by 2.2% on average."}, "notes": ["A learned potential took the relaxation's first steps, and DFT finished it. No distortion of lower symmetry was looked for, except any that an order of spins or orbitals brings, so the crystal may be unstable against one.", "The values with spin–orbit coupling rest on a further run, with no atom moved and the spins started along c. All the others leave it out. With Pa to Cm we haven't tested the coupling's effect on the formation energy against measurement, and it can differ much between functionals and between programs.", "The hull is built from a list of measured and predicted phases of these elements, in the same method. Most of those were relaxed by a learned potential and then loosely by DFT, which in a few left the potential's cell as it was.", "In our tests the cohesive energies of Th to Cm missed by up to 1 eV per atom.", "The formation energy is relative to bcc Cs, bcc Na, α-Np and solid Br₂.", "Our list of phases has no other structure of this formula, so none was compared.", "A partly filled 5f shell has several states in r²SCAN, and a calculation can end in one that is up to 0.1 eV per atom above the lowest, with another gap and another ranking of the magnetic orders.", "The moments on neptunium are the spins alone, without the orbital moment, which opposes the spin and is usually as large or larger. The real moments on neptunium, and their order, may be quite different, or they may vanish.", "Neptunium has no stable isotope, so this crystal is radioactive.", "With spin–orbit coupling a gap in r²SCAN+rVV10 is usually too narrow, so it needn't be nearer the real one than the gap without.", "r²SCAN+rVV10 can choose the wrong magnetic order, or give one to a crystal that really has none."], "caution": "Some of these results are doubtful; see the notes after them.", "structure": {"cell": {"a": 11.389}, "sites": [["Cs", "8c", 0.25, 0.25, 0.25], ["Na", "4a", 0, 0, 0], ["Np", "4b", 0.5, 0.5, 0.5], ["Br", "24e", 0.2488, 0, 0]], "relaxed_in": "r²SCAN+rVV10", "before_relaxation": {"source": "a calculated one from the Open Quantum Materials Database", "space_group": "Fm-3m", "cell": {"a": 11.57}, "sites": [["Cs", "8c", 0.25, 0.25, 0.25], ["Na", "4a", 0, 0, 0], ["Np", "4b", 0.5, 0.5, 0.5], ["Br", "24e", 0.2523, 0, 0]]}}, "values": {"formation_energy_eV_per_atom": -1.98, "energy_above_hull_meV_per_atom": 17, "cohesive_energy_eV_per_atom": 3.63, "band_gap_eV": 1.88, "gap_is_direct": true, "least_direct_gap_eV": 1.88, "density_g_per_cm3": 4.52, "volume_Å3_per_atom": 36.93, "magnetic_order": "ferromagnetic", "kind_of_order_is_decided_in_this_method": false, "net_moment_μB_per_formula_unit": 4.0, "formation_energy_with_spin_orbit_eV_per_atom": -1.96, "band_gap_with_spin_orbit_eV": 1.71, "dimensions_of_bonding": 3, "is_polar": false, "nearest_neighbours_Å": {"Na–Br": 2.83, "Np–Br": 2.86, "Cs–Br": 4.03}, "neighbours": {"Cs": "12 Br at 4.03 Å [CsBr₁₂ cuboctahedron]", "Na": "6 Br at 2.83 Å [NaBr₆ octahedron]", "Np": "6 Br at 2.86 Å [NpBr₆ octahedron]", "Br": "1 Na at 2.83 Å, 1 Np at 2.86 Å and 4 Cs at 4.03 Å"}, "lowest_mixture_of_other_formulas": [{"formula": "Cs2NpBr5", "space_group": "Pnma", "share_of_atoms": 0.8, "formation_energy_eV_per_atom": -2.046, "structure_is_by_analogy": true}, {"formula": "NaBr", "space_group": "Fm-3m", "share_of_atoms": 0.2, "formation_energy_eV_per_atom": -1.8, "structure_is_from": "the Materials Project"}], "energy_above_that_mixture_meV_per_atom": 17}, "notes_on_the_results": {"notes": ["Through its 6 Br, Na shares corners with 6 Np. Through its 6 Br, Np shares corners with 6 Na. That count leaves out Cs.", "The relaxed crystal is itself among the listed phases, one from OQMD.", "The magnetic order is undecided, since the lowest states are too close to rank with confidence.", "A distortion to a lower symmetry strains the crystal by up to 0.9% and shifts atoms by up to 0.02 Å, which is averaged out in the structure that is given.", "The band gap is direct, at L. Both edges of the gap belong to the majority spin. The valence bands are as high at Γ, to within 0.01 eV. r²SCAN puts the filled 5f levels of neptunium too high and the empty ones too low, so the real gap may be much wider than r²SCAN's, as it was by 1.5 to 2 eV in our tests of three dioxides."]}, "run_times": {"relaxation_and_ground_state": ["The learned potential PET-OMat, first guess at the structure, which DFT may not use (10 atoms): 8 s on 4 vCPUs (AMD EPYC).", "r²SCAN+rVV10 single point, 4 runs (10 atoms, spin-polarised): from 14 s (3×3×3 k-mesh, light settings) to 67 s (3×3×3 k-mesh) on 4 vCPUs, summing to 2.5 min.", "r²SCAN+rVV10 single point, 4 runs (spin-polarised): from 9 s to 50 s (both of those: 20 atoms, 32 k-points, light settings) on 16 vCPUs, summing to 1.8 min.", "r²SCAN+rVV10 relaxation, 5 runs (spin-polarised): from 24 s (10 atoms, 5×5×5 k-mesh, 2 steps) to 2.2 min (20 atoms, 64 k-points, 2 steps) on 16 vCPUs, summing to 5.2 min.", "r²SCAN+rVV10 single point with band energies, 2 runs (10 atoms, 5×5×5 k-mesh, spin-polarised): 20 s (bands at 30 k-points) and 23 s (bands at 35 k-points) on 16 vCPUs (AMD EPYC).", "r²SCAN+rVV10 single point with band energies (10 atoms, 16 k-points, bands at 11 k-points, spin-polarised): 52 s on 4 vCPUs (AMD EPYC).", "r²SCAN+rVV10+SOC single point with band energies, 2 runs (10 atoms, 16 k-points): 2.8 min (bands at 11 k-points) and 8.1 min (with a search for the band edges over many further k-points) on 16 vCPUs.", "Together these used 5.2 vCPU-hours."]}}